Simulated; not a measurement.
{"formula": "Rb2MoO3(SeO3)", "space_group": "Pnma", "property": "elastic stiffness", "method": {"name": "r²SCAN, from the stresses under strains of about 1% with the atoms relaxed, at 0 K", "program": "dft", "known_error": "In our tests of r²SCAN on semiconductors and insulators without moments, the bulk modulus was typically 6% from the measured one (167 crystals), and the shear modulus 4%, mostly too high (57)."}, "notes": ["The constants are the independent ones, in Voigt's notation, with x along a and y in the plane of a and b.", "The first three moduli are a polycrystal's, as Hill's means of Reuss's and Voigt's bounds, and they give the sound speeds and the Debye temperature. The hydrostatic bulk modulus is a single crystal's, in the limit of zero pressure. The minimum conductivity is Cahill's estimate of what vibrations alone would carry in the same solid fully disordered, at high temperature, and isn't the crystal's.", "An elastically stable crystal can still have unstable vibrations.", "The remaining notes are on the crystal's structure and ground state.", "In a wide-gap oxide of Ti, V, Nb, Ta, Mo or W, the gap in r²SCAN is typically 0 to 15% below the measured edge of absorption, by our tests."], "structure": {"cell": {"a": 7.811, "b": 6.204, "c": 14.424}, "sites": [["Rb", "4c", 0.1266, 0.25, 0.0328], ["Rb", "4c", 0.1578, 0.25, 0.2993], ["Mo", "4c", 0.1013, 0.25, 0.7691], ["Se", "4c", 0.0826, 0.25, 0.5623], ["O", "4c", 0.2578, 0.25, 0.4981], ["O", "4c", 0.329, 0.25, 0.7778], ["O", "8d", 0.0469, 0.0253, 0.8349], ["O", "8d", 0.1111, 0.0481, 0.6438]], "relaxed_in": "r²SCAN", "starting_structure": "a measured one from the Crystallography Open Database"}, "values": {"bulk_modulus_GPa": 26.5, "shear_modulus_GPa": 16.5, "young_modulus_GPa": 40.9, "poisson_ratio": 0.24, "elastically_stable": true, "elastic_constants_GPa": {"C11": 52.9, "C12": 19.4, "C13": 12.8, "C22": 55.4, "C23": 10.6, "C33": 46.2, "C44": 11.1, "C55": 14.0, "C66": 22.9}, "density_g_per_cm3": 4.2, "hydrostatic_bulk_modulus_GPa": 26.2, "bulk_modulus_bounds_GPa": [26.2, 26.7], "shear_modulus_bounds_GPa": [15.9, 17.0], "universal_anisotropy_index": 0.38, "bulk_over_shear_modulus": 1.61, "young_moduli_along_x_y_z_GPa": [44.2, 47.5, 42.4], "linear_compressibilities_along_x_y_z_per_TPa": [10.9, 11.2, 16.1], "longitudinal_sound_speed_km_per_s": 3.4, "transverse_sound_speed_km_per_s": 1.98, "mean_sound_speed_km_per_s": 2.2, "debye_temperature_K": 252, "minimum_lattice_thermal_conductivity_W_per_m_K": 0.61}, "ground_state": {"method": "r²SCAN", "program": "dft", "energy_above_hull_meV_per_atom": 0, "magnetic_order": "none"}, "run_times": {"this_property": ["r²SCAN relaxation in a fixed cell for the elastic constants, 7 runs (40 atoms, 24 k-points): from 33 s (2 steps) to 1.8 min (7 steps) on 16 vCPUs (Intel Xeon), summing to 7.8 min."]}}